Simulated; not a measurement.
{"material": "amorphous SiO₂/largely crystalline HfO₂ with an oxide layer of 50% Ge and 50% La", "family": "dipole layers between amorphous silica and largely crystalline hafnia", "design": {"dopant": "Ge", "codopant": "La", "share": 50}, "added_cations_1e14_per_cm2": {"Ge": 3.63, "La": 3.63}, "method": "Learned potentials made this structure. NEP89 quenched the two films, and PET-MAD relaxed them, and then, with every mass set to 25 u, melted the middle of the stack at 5000 K, held it at 3200 K for 4.5 ps, cooled it to 1400 K in 9 ps and then to 100 K, and relaxed it. r²SCAN at 500 eV (PAW, Γ point, dipole correction) then relaxed it for up to 12 steps, towards 0.12 eV/Å. Atoms tagged 0 stayed where the potentials put them, and those tagged 2 moved as one body. The undoped stacks' and crystalline oxides' values were calculated beforehand in the DFT code, with the same PAW files. A threshold shift is the vacuum step of a blank, which is the same stack with a layer of HfO₂, less this stack's.", "check_against_measurements": "This method missed its check: for six elements, differences between mean shifts were 0.32 V off, where 0.25 was allowed and predicting no change gives 0.44. That supports a large change's direction, and not its size. The other quantities are unchecked. No measured shift was compared for Ge.", "limits": "There is no silicon channel, gate metal or fixed charge, and the layer was put at the interface by hand. The potentials have no explicit long-range electrostatics. PET-MAD's energies favour large dipoles more than r²SCAN's do, so it probably exaggerates differences between layers. The slab's free faces can set its gap. The melt's height is fixed by an assumed volume for each oxide, which the added thickness mostly repeats.", "note": "This is one small glass. Its step scatters from glass to glass by 0.6 to 1.2 V, depending on the layer, so only the mean of many is a prediction. A state's shares are as the DFT code divides it among the atoms, and another division would give other shares.", "zero_of_the_shifts": "The blank only adds HfO₂ to HfO₂, which should shift nothing, yet its vacuum step lies 0.26 ± 0.05 V from that of the stack with no layer, for an unknown cause. So the zero of these shifts is unsure by about that much, and those from the blank were mostly more negative than the measured ones.", "threshold_shift_of_all_cells_V": {"mean": -0.325, "standard_error": 0.071, "cells": 128, "mean_from_the_stack_with_no_layer": -0.06}, "r2SCAN": {"vacuum_step_hafnia_less_silica_eV": -1.145, "slab_gap_eV": 4.008, "highest_filled_state_shares": {"O": 0.94, "Si": 0.0, "Hf": 0.05, "La": 0.0, "Ge": 0.0}, "lowest_empty_state_shares": {"O": 0.52, "Si": 0.01, "Hf": 0.34, "La": 0.03, "Ge": 0.1}, "threshold_shift_V": 0.146, "largest_force_left_eV_per_angstrom": 0.086, "dopants": {"Ge": {"effective_coordination_number": 3.96, "oxygen_bond_angstrom": 1.754, "share_of_its_oxygens_on_Si": 0.27, "share_of_its_oxygens_on_Hf": 0.6}, "La": {"effective_coordination_number": 5.45, "oxygen_bond_angstrom": 2.414, "share_of_its_oxygens_on_Si": 0.21, "share_of_its_oxygens_on_Hf": 0.63}}, "Si_O_Si_bridges": 44, "oxygens_on_one_Si": 8, "O_O_bonds": 0}, "structure_from_the_learned_potentials": {"cell_angstrom": [10.5, 10.5, 30.0], "elements": "O O Si Si Si Si O Si O O O Si O O O O O O O O Si Si Si Si O O O O O O O Si O O O O O O Si O Si O O O Si Si Si Si O O Si Si Si O O O Si O O O O O O Si Si Si O O O O O O Hf O O O Hf O Hf O O Hf Hf O Hf O O O O Hf O Hf Hf O O O O O O O O O O O O O O O O Hf O O Hf Hf O Hf O O O O Hf Hf Hf O Hf Hf Hf Hf O O O O O O Hf O O O O Hf Hf O O Hf O O La O O O O O La O Ge O O La O Ge O O Ge O Ge La", "tags": "0100001111100111010100100100001000100110110110111110111110110001001100001121112222212221222111221122212121111112122221121212122112112221121121211111111111111111111111", "positions_angstrom": [[1.488, 1.186, 7.253], [3.694, 1.491, 10.161], [5.208, 3.607, 6.597], [2.001, 6.512, 8.818], [0.108, 1.765, 7.948], [2.524, 10.424, 7.027], [8.765, 2.734, 11.251], [0.149, 1.271, 13.865], [2.709, 5.66, 12.267], [3.071, 0.407, 12.465], [4.579, 2.432, 14.475], [10.142, 4.735, 8.248], [2.964, 9.984, 8.546], [8.871, 7.959, 10.759], [4.284, 9.48, 10.572], [5.485, 1.244, 12.006], [0.076, 7.246, 5.454], [8.625, 5.472, 11.754], [6.92, 10.474, 6.466], [5.083, 9.314, 12.993], [5.449, 0.636, 6.8], [6.545, 5.991, 6.739], [3.976, 4.699, 11.928], [3.738, 6.014, 6.462], [5.057, 3.62, 8.214], [6.76, 4.066, 10.305], [7.717, 6.801, 5.983], [5.443, 2.107, 6.12], [2.614, 6.814, 5.63], [1.752, 9.341, 6.095], [2.182, 7.206, 10.236], [5.653, 4.68, 9.277], [9.348, 0.839, 7.438], [1.266, 7.563, 7.822], [6.909, 9.667, 11.115], [9.539, 5.99, 7.427], [3.376, 6.123, 8.047], [2.63, 8.303, 12.506], [8.301, 4.223, 10.759], [9.103, 8.836, 6.568], [3.722, 9.44, 12.094], [0.225, 1.833, 9.573], [10.342, 3.314, 7.467], [0.352, 6.929, 12.192], [5.52, 3.716, 14.267], [9.23, 7.217, 6.383], [3.909, 1.658, 11.764], [6.222, 10.339, 12.392], [4.513, 5.084, 10.422], [9.121, 4.485, 9.422], [9.87, 1.578, 10.934], [4.172, 0.146, 9.425], [1.904, 6.968, 11.799], [8.584, 7.59, 13.435], [0.185, 10.216, 14.156], [0.732, 4.946, 15.338], [9.182, 6.998, 12.078], [7.96, 9.428, 8.663], [0.272, 1.585, 12.274], [9.239, 0.108, 10.71], [6.523, 4.466, 6.171], [3.907, 4.44, 6.034], [3.986, 0.092, 6.28], [8.267, 9.389, 10.274], [1.427, 7.761, 6.205], [8.323, 10.082, 7.236], [5.025, 4.828, 13.166], [5.844, 4.292, 15.757], [5.176, 6.732, 6.272], [1.083, 5.178, 8.858], [6.45, 5.825, 8.39], [5.37, 0.556, 8.419], [7.453, 1.824, 20.504], [5.816, 8.219, 20.514], [7.587, 4.255, 22.724], [9.317, 0.343, 20.898], [7.512, 7.037, 20.423], [0.216, 0.656, 18.795], [7.588, 8.036, 24.103], [0.593, 6.789, 22.522], [4.088, 4.261, 22.734], [5.838, 5.372, 23.007], [4.086, 8.039, 24.109], [7.058, 1.575, 15.985], [5.838, 0.128, 23.016], [0.588, 4.26, 22.733], [9.337, 1.49, 24.496], [5.881, 2.909, 20.45], [2.337, 1.495, 24.503], [4.087, 2.791, 24.127], [5.838, 1.492, 24.493], [2.457, 4.493, 18.765], [7.071, 5.149, 17.091], [2.3, 0.761, 20.775], [2.338, 9.187, 24.54], [2.338, 3.94, 24.546], [3.975, 5.734, 18.675], [4.386, 8.297, 18.515], [9.334, 3.935, 24.545], [0.59, 9.514, 22.723], [4.08, 1.542, 22.54], [0.424, 8.374, 18.79], [2.336, 6.745, 24.487], [7.808, 5.74, 18.901], [7.586, 1.537, 22.538], [9.539, 5.58, 20.791], [1.291, 2.166, 14.637], [5.842, 5.768, 20.936], [9.132, 2.896, 20.511], [5.981, 9.637, 19.049], [10.2, 2.877, 16.987], [4.076, 6.79, 22.523], [8.686, 1.521, 17.155], [0.59, 8.037, 24.108], [5.84, 9.183, 24.535], [2.338, 0.133, 23.021], [7.588, 9.51, 22.717], [2.241, 5.562, 20.689], [9.127, 10.08, 16.96], [4.086, 9.514, 22.724], [0.649, 7.11, 20.418], [0.588, 2.79, 24.128], [4.286, 1.717, 20.445], [9.339, 6.74, 24.475], [0.44, 1.718, 20.451], [9.338, 5.371, 23.007], [2.337, 5.377, 23.012], [4.167, 6.883, 20.299], [7.926, 3.381, 18.031], [5.841, 3.937, 24.546], [7.636, 0.693, 18.801], [2.436, 8.107, 20.483], [5.836, 6.743, 24.474], [0.589, 1.542, 22.541], [7.588, 2.788, 24.124], [0.813, 3.461, 19.557], [7.662, 8.483, 18.801], [9.336, 9.18, 24.533], [0.438, 5.617, 18.155], [9.436, 4.356, 19.171], [9.339, 0.127, 23.016], [3.595, 7.707, 15.818], [7.586, 6.784, 22.52], [9.348, 9.566, 19.172], [9.331, 8.123, 20.709], [5.854, 9.571, 16.83], [2.32, 9.763, 18.731], [4.455, 0.524, 18.813], [2.479, 3.504, 16.873], [7.305, 0.152, 13.572], [8.722, 5.792, 16.249], [6.962, 3.196, 13.607], [4.254, 1.693, 16.617], [9.262, 1.864, 14.576], [10.467, 6.048, 16.456], [2.718, 0.033, 16.522], [5.937, 0.328, 20.873], [8.245, 8.428, 15.546], [6.318, 6.963, 16.616], [4.934, 8.049, 16.798], [0.108, 7.684, 15.956], [3.45, 3.162, 12.019], [1.031, 3.308, 15.936], [3.479, 2.92, 19.162], [7.536, 1.736, 14.312], [1.872, 8.98, 15.034]]}, "structure_after_r2SCAN": {"cell_angstrom": [10.5, 10.5, 30.0], "elements": "O O Si Si Si Si O Si O O O Si O O O O O O O O Si Si Si Si O O O O O O O Si O O O O O O Si O Si O O O Si Si Si Si O O Si Si Si O O O Si O O O O O O Si Si Si O O O O O O Hf O O O Hf O Hf O O Hf Hf O Hf O O O O Hf O Hf Hf O O O O O O O O O O O O O O O O Hf O O Hf Hf O Hf O O O O Hf Hf Hf O Hf Hf Hf Hf O O O O O O Hf O O O O Hf Hf O O Hf O O La O O O O O La O Ge O O La O Ge O O Ge O Ge La", "tags": "0100001111100111010100100100001000100110110110111110111110110001001100001121112222212221222111221122212121111112122221121212122112112221121121211111111111111111111111", "positions_angstrom": [[1.488, 1.186, 7.253], [3.69, 1.486, 10.166], [5.208, 3.607, 6.597], [2.001, 6.512, 8.818], [0.108, 1.765, 7.948], [2.524, 10.424, 7.027], [8.778, 2.692, 11.208], [0.335, 1.222, 13.758], [2.801, 5.688, 12.286], [3.181, 0.428, 12.484], [4.923, 2.438, 14.26], [10.142, 4.735, 8.248], [2.964, 9.984, 8.546], [8.971, 7.91, 10.662], [4.319, 9.472, 10.555], [5.588, 1.235, 11.875], [0.076, 7.246, 5.454], [8.688, 5.444, 11.725], [6.92, 10.474, 6.466], [5.178, 9.356, 12.977], [5.449, 0.636, 6.8], [6.545, 5.991, 6.739], [4.059, 4.733, 11.918], [3.738, 6.014, 6.462], [5.057, 3.62, 8.214], [6.76, 4.06, 10.309], [7.717, 6.801, 5.983], [5.443, 2.107, 6.12], [2.614, 6.814, 5.63], [1.752, 9.341, 6.095], [2.224, 7.202, 10.232], [5.653, 4.68, 9.277], [9.348, 0.839, 7.438], [1.266, 7.563, 7.822], [6.973, 9.571, 11.098], [9.539, 5.99, 7.427], [3.376, 6.123, 8.047], [2.715, 8.318, 12.5], [8.312, 4.194, 10.75], [9.103, 8.836, 6.568], [3.808, 9.455, 12.088], [0.251, 1.824, 9.554], [10.342, 3.314, 7.467], [0.421, 6.896, 12.155], [5.788, 3.785, 14.128], [9.23, 7.217, 6.383], [4.004, 1.679, 11.753], [6.322, 10.35, 12.328], [4.527, 5.121, 10.398], [9.104, 4.463, 9.397], [9.898, 1.554, 10.9], [4.172, 0.146, 9.425], [1.976, 6.981, 11.804], [8.64, 7.612, 13.318], [0.357, 10.16, 13.999], [1.076, 4.882, 15.001], [9.261, 6.97, 12.003], [7.96, 9.428, 8.663], [0.361, 1.606, 12.191], [9.288, 0.074, 10.699], [6.523, 4.466, 6.171], [3.907, 4.44, 6.034], [3.986, 0.092, 6.28], [8.33, 9.345, 10.252], [1.427, 7.761, 6.205], [8.323, 10.082, 7.236], [5.182, 4.889, 13.085], [6.12, 4.27, 15.649], [5.176, 6.732, 6.272], [1.083, 5.178, 8.858], [6.45, 5.825, 8.39], [5.37, 0.556, 8.419], [8.077, 1.899, 20.197], [6.483, 8.272, 20.231], [8.246, 4.314, 22.417], [9.949, 0.408, 20.591], [8.177, 7.093, 20.121], [0.94, 0.657, 18.556], [8.247, 8.095, 23.796], [1.252, 6.848, 22.214], [4.747, 4.32, 22.426], [6.497, 5.43, 22.7], [4.745, 8.098, 23.802], [7.314, 1.632, 15.85], [6.497, 0.186, 22.709], [1.247, 4.319, 22.426], [9.996, 1.549, 24.189], [6.498, 2.985, 20.211], [2.996, 1.554, 24.196], [4.746, 2.85, 23.82], [6.497, 1.551, 24.186], [3.074, 4.539, 18.45], [7.428, 5.125, 16.956], [2.97, 0.856, 20.503], [2.997, 9.246, 24.233], [2.997, 3.998, 24.239], [4.684, 5.707, 18.362], [4.99, 8.305, 18.301], [9.993, 3.994, 24.238], [1.25, 9.573, 22.416], [4.739, 1.601, 22.233], [1.07, 8.404, 18.467], [2.995, 6.804, 24.18], [8.405, 5.766, 18.63], [8.245, 1.596, 22.231], [10.192, 5.628, 20.46], [1.532, 2.047, 14.519], [6.496, 5.822, 20.63], [9.775, 2.947, 20.205], [6.626, 9.655, 18.756], [10.628, 2.968, 16.858], [4.735, 6.849, 22.216], [9.078, 1.604, 16.842], [1.249, 8.096, 23.801], [6.499, 9.242, 24.228], [2.997, 0.192, 22.714], [8.247, 9.569, 22.41], [2.912, 5.593, 20.347], [9.704, 10.213, 16.714], [4.745, 9.573, 22.416], [1.263, 7.143, 20.108], [1.246, 2.849, 23.821], [4.931, 1.784, 20.146], [9.998, 6.799, 24.168], [1.075, 1.783, 20.155], [9.997, 5.43, 22.7], [2.996, 5.436, 22.705], [4.82, 6.892, 20.0], [8.351, 3.357, 17.87], [6.5, 3.996, 24.239], [8.217, 0.705, 18.534], [3.057, 8.113, 20.247], [6.495, 6.802, 24.167], [1.248, 1.601, 22.234], [8.247, 2.847, 23.817], [1.459, 3.522, 19.267], [8.322, 8.514, 18.469], [9.995, 9.239, 24.226], [0.971, 5.624, 17.79], [10.021, 4.369, 18.827], [9.998, 0.186, 22.709], [3.948, 7.811, 15.691], [8.245, 6.843, 22.212], [10.011, 9.639, 18.861], [9.985, 8.195, 20.407], [6.413, 9.511, 16.545], [2.982, 9.8, 18.587], [5.113, 0.563, 18.539], [2.916, 3.573, 16.56], [7.462, 0.23, 13.431], [9.088, 5.62, 16.03], [7.244, 3.308, 13.458], [4.71, 1.807, 16.465], [9.469, 1.847, 14.517], [10.821, 5.984, 16.13], [3.184, 0.134, 16.378], [6.57, 0.393, 20.577], [8.601, 8.491, 15.413], [6.738, 6.924, 16.368], [5.387, 8.045, 16.556], [0.402, 7.627, 15.656], [3.56, 3.189, 12.01], [1.426, 3.312, 15.717], [4.131, 2.956, 18.777], [7.722, 1.806, 14.158], [2.146, 9.139, 15.054]]}, "run_times": ["melt and quench of 2 cells with the learned potential PET-MAD, 64 runs (166 atoms): 2,904 to 7,029 s each on 4 vCPUs (AMD EPYC, Intel Xeon).", "r²SCAN relaxation, 128 runs (166 atoms): 100 to 1,535 s each on 16 vCPUs (AMD EPYC, Intel Xeon).", "HSE06 single point, 4 runs (166 atoms): 404 to 807 s each on 16 vCPUs (AMD EPYC, Intel Xeon)."]}